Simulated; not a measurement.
{"formula": "ScHfZnIn", "space_group": "P4mm", "property": "relaxed structure and formation energy", "method": {"name": "r²SCAN", "program": "dft", "known_error": "On alloys and other crystals with few anions or none in our tests, it missed measured formation enthalpies by 0.05 eV per atom and volumes by 1.5% on average. Its competing phases and elements may have used any of our builds. Put on one zero, their energies agreed within 0.13 meV per atom in nine of ten, but about one magnetic run in fifty ended in another state."}, "notes": ["A learned potential took the relaxation's first steps, and DFT finished it. No distortion of lower symmetry was looked for, except any that an order of spins or orbitals brings, so the crystal may be unstable against one.", "The values with spin–orbit coupling rest on a further run, with no atom moved and the spins started along c. All the others leave it out.", "The hull is built from a list of measured and predicted phases of these elements, in the same method. Most of those were relaxed by a learned potential and then loosely by DFT, which in a few left the potential's cell as it was.", "In our tests the cohesive energies of 22 transition metals missed by 0.4 eV per atom on average, and a compound carries its elements' errors in proportion.", "The states at the Fermi level are averaged over about 0.1 eV.", "Our list of phases has no other structure of this formula, so none was compared."], "caution": "Some of these results are doubtful; see the notes after them.", "values": {"formation_energy_eV_per_atom": -0.336, "energy_above_hull_meV_per_atom": 65, "cohesive_energy_eV_per_atom": 3.9, "band_gap_eV": 0.0, "states_at_fermi_level_per_eV_per_atom": 0.46, "unenhanced_sommerfeld_coefficient_mJ_per_K2_per_mol_of_atoms": 1.09, "density_g_per_cm3": 8.44, "volume_Å3_per_atom": 19.86, "magnetic_order": "ferromagnetic", "kind_of_order_is_decided_in_this_method": false, "net_moment_μB_per_formula_unit": 0.23, "formation_energy_with_spin_orbit_eV_per_atom": -0.338, "band_gap_with_spin_orbit_eV": 0.0, "states_at_fermi_level_with_spin_orbit_per_eV_per_atom": 0.46, "dimensions_of_bonding": 3, "is_polar": true, "nearest_neighbours_Å": {"Hf–Zn": 2.86, "Sc–Zn": 2.9, "Sc–In": 3.1}, "neighbours": {"Sc": "4 Zn at 2.90 Å, 4 In at 3.10 Å, 4 Sc at 3.16 Å and 1 Hf at 3.63 Å", "Hf": "4 Zn at 2.86 Å, 4 In at 3.11 Å, 4 Hf at 3.16 Å and 1 Sc at 3.63 Å", "Zn": "4 Hf at 2.86 Å, 4 Sc at 2.90 Å and 4 Zn at 3.16 Å [cuboctahedron]", "In": "4 Sc at 3.10 Å, 4 Hf at 3.11 Å and 4 In at 3.16 Å [cuboctahedron]"}, "shortest_distances_of_other_pairs_Å": {"Zn–In": 3.94}, "lowest_mixture_of_other_formulas": [{"formula": "ScIn", "space_group": "P4/mmm", "share_of_atoms": 0.5, "formation_energy_eV_per_atom": -0.556, "structure_is_from": "the Materials Project"}, {"formula": "Hf6Zn7", "space_group": "R-3m", "share_of_atoms": 0.406, "formation_energy_eV_per_atom": -0.256, "structure_is_from": "OQMD"}, {"formula": "Hf2Zn", "space_group": "I4/mmm", "share_of_atoms": 0.094, "formation_energy_eV_per_atom": -0.202, "structure_is_from": "the Materials Project"}], "energy_above_that_mixture_meV_per_atom": 65}, "structure": {"cell": {"a": 3.163, "c": 7.942}, "sites": [["Sc", "1a", 0, 0, 0], ["Hf", "1a", 0, 0, 0.4574], ["Zn", "1b", 0.5, 0.5, 0.233], ["In", "1b", 0.5, 0.5, 0.7294]], "relaxed_in": "r²SCAN", "before_relaxation": {"source": "a calculated one from the Alexandria database", "space_group": "P4mm", "cell": {"a": 3.217, "c": 7.8}, "sites": [["Sc", "1a", 0, 0, 0], ["Hf", "1a", 0, 0, 0.4576], ["Zn", "1b", 0.5, 0.5, 0.2323], ["In", "1b", 0.5, 0.5, 0.7299]]}}, "notes_on_the_results": {"notes": ["The formation energy is relative to hcp Sc (ferromagnetic in r²SCAN, unlike the real metal; the moments lower that metal by about 40 meV per Sc atom), hcp Hf, hcp Zn and tetragonal In.", "The magnetic order is undecided, since the lowest states are too close to rank with confidence. DFT often gives a metal weak moments that the real one lacks, so this one's may not be real."]}, "run_times": {"relaxation_and_ground_state": ["The learned potential PET-MAD, first guess at the structure, which DFT may not use (4 atoms): 12 s on 4 vCPUs (AMD EPYC).", "r²SCAN single point, 8 runs: from 7 s (4 atoms, 576 k-points, light settings) to 33 s (8 atoms, 288 k-points, spin-polarised, light settings) on 4 vCPUs, summing to 2.5 min.", "r²SCAN single point (8 atoms, 1,350 k-points, spin-polarised): 24 s on 16 vCPUs (AMD EPYC).", "r²SCAN relaxation (4 atoms, 486 k-points, spin-polarised, 4 steps): 28 s on 4 vCPUs (Intel Xeon).", "r²SCAN relaxation (4 atoms, 2,700 k-points, spin-polarised, 5 steps): 28 s on 16 vCPUs (AMD EPYC).", "r²SCAN single point with band energies (4 atoms, 2,700 k-points, bands at 256 k-points, spin-polarised): 21 s on 16 vCPUs (AMD EPYC).", "r²SCAN single point with density of states (4 atoms, 2,000 k-points, spin-polarised): 16 s on 16 vCPUs (AMD EPYC).", "r²SCAN+SOC single point with density of states (4 atoms, 2,000 k-points): 44 s on 16 vCPUs (AMD EPYC).", "Together these used 48 vCPU-minutes."]}}